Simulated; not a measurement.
{"formula": "LaFe5Al7", "space_group": "Imm2", "property": "relaxed structure and formation energy", "method": {"name": "r²SCAN", "program": "dft", "known_error": "On magnetic metals in our tests, it missed measured formation enthalpies by 0.08 eV per atom and volumes by 2% on average. Its competing phases and elements may have used any of our builds. Put on one zero, their energies agreed within 0.13 meV per atom in nine of ten, but about one magnetic run in fifty ended in another state."}, "notes": ["A learned potential took the relaxation's first steps, and DFT finished it. No distortion of lower symmetry was looked for, except any that an order of spins or orbitals brings, so the crystal may be unstable against one.", "The hull is built from a list of measured and predicted phases of these elements, in the same method. Most of those were relaxed by a learned potential and then loosely by DFT, which in a few left the potential's cell as it was.", "In our tests the cohesive energies of 22 transition metals missed by 0.4 eV per atom on average, and a compound carries its elements' errors in proportion.", "The states at the Fermi level are averaged over about 0.1 eV.", "A label such as Fe1 counts that element's sites, in the structure's order.", "The formation energy is relative to double hcp La, ferromagnetic bcc Fe and fcc Al.", "Our list of phases has no other structure of this formula, so none was compared.", "r²SCAN puts the magnetic metals Cr, Fe and Co too low in energy beside many of their compounds, so one that has been made can seem unstable, most of all where that element is among its competing phases. In our tests, the formation energies of CoSb, Co₂P, Zr₂Co, HfCo₂, FeGe, FeSi and Cr₃Si lay about 0.1 to 0.2 eV per atom above measured ones, but those of Pt's alloys with Cr or Fe (CrPt₃, FePt, FePt₃ and Fe₃Pt) lay about as far below.", "r²SCAN can give a metal moments that are too large, or that the real one lacks, and can choose the wrong order."], "values": {"formation_energy_eV_per_atom": -0.302, "energy_above_hull_meV_per_atom": 19, "cohesive_energy_eV_per_atom": 4.33, "band_gap_eV": 0.0, "states_at_fermi_level_per_eV_per_atom": 0.51, "unenhanced_sommerfeld_coefficient_mJ_per_K2_per_mol_of_atoms": 1.19, "density_g_per_cm3": 5.11, "volume_Å3_per_atom": 15.16, "magnetic_order": "ferromagnetic", "kind_of_order_is_decided_in_this_method": true, "net_moment_μB_per_formula_unit": 11.31, "dimensions_of_bonding": 3, "is_polar": true, "nearest_neighbours_Å": {"Fe–Fe": 2.49, "Fe–Al": 2.53, "La–Al": 3.02}, "neighbours": {"La": "10 Al at 3.02 to 3.26 Å and 10 Fe (2 at 3.26, 4 at 3.34 and 4 at 3.41 Å)", "Fe1": "4 Fe at 2.53 Å, 6 Al (2 at 2.62, 2 at 2.67 and 2 at 2.86 Å) and 2 La at 3.26 Å [distorted icosahedron]", "Fe2": "3 Fe (1 at 2.49, 1 at 2.52 and 1 at 2.53 Å), 7 Al at 2.53 to 2.74 Å and 2 La at 3.34 and 3.41 Å [icosahedron]", "Al1": "4 Fe at 2.68 Å, 9 Al (5 at 2.70 to 2.84 and 4 at 3.19 Å) and 1 La at 3.09 Å", "Al2": "6 Fe (2 at 2.67 and 4 at 2.68 Å), 7 Al (1 at 2.77, 2 at 2.86 and 4 at 3.14 Å) and 1 La at 3.02 Å", "Al3": "4 Fe at 2.56 Å, 6 Al (2 at 2.70, 2 at 2.79 and 2 at 2.84 Å) and 2 La at 3.26 Å [distorted icosahedron]", "Al4": "5 Fe (2 at 2.53, 2 at 2.60 and 1 at 2.86 Å), 5 Al (2 at 2.76, 2 at 2.84 and 1 at 2.86 Å) and 2 La at 3.17 Å [distorted icosahedron]", "Al5": "5 Fe (1 at 2.62, 2 at 2.65 and 2 at 2.74 Å), 8 Al (4 at 2.69 to 2.79 and 4 at 3.14 to 3.19 Å) and 1 La at 3.08 Å"}, "lowest_mixture_of_other_formulas": [{"formula": "LaFe4Al8", "space_group": "I4/mmm", "share_of_atoms": 0.625, "formation_energy_eV_per_atom": -0.335, "structure_is_from": "the Materials Project"}, {"formula": "Fe2Al", "space_group": "P-3m1", "share_of_atoms": 0.288, "formation_energy_eV_per_atom": -0.227, "structure_is_from": "Alexandria"}, {"formula": "LaAl2", "space_group": "Fd-3m", "share_of_atoms": 0.086, "formation_energy_eV_per_atom": -0.541, "structure_is_from": "the Materials Project"}], "energy_above_that_mixture_meV_per_atom": 19}, "measured": ["Measured on LaFe5Al7 (phase not stated): saturation moment per atom 0.415 μB (iron magnetization per formula unit)."], "structure": {"cell": {"a": 5.012, "b": 8.86, "c": 8.878}, "sites": [["La", "2a", 0, 0, 0], ["Fe", "2b", 0, 0.5, 0.2647], ["Fe", "8e", 0.2485, 0.2511, 0.2555], ["Al", "2a", 0, 0, 0.3482], ["Al", "2a", 0, 0, 0.6602], ["Al", "2b", 0, 0.5, 0.7352], ["Al", "4d", 0, 0.281, 0.5014], ["Al", "4d", 0, 0.348, 0.011]], "relaxed_in": "r²SCAN", "before_relaxation": {"source": "a guess, made by putting other elements into another crystal's structure, and relaxing or resizing it with learned potentials", "space_group": "Imm2", "cell": {"a": 5.012, "b": 8.819, "c": 8.842}, "sites": [["La", "2a", 0, 0, 0], ["Fe", "2b", 0, 0.5, 0.2658], ["Fe", "8e", 0.2488, 0.251, 0.2562], ["Al", "2a", 0, 0, 0.35], ["Al", "2a", 0, 0, 0.6604], ["Al", "2b", 0, 0.5, 0.7349], ["Al", "4d", 0, 0.2787, 0.5024], ["Al", "4d", 0, 0.348, 0.0119]]}}, "notes_on_the_results": {"notes": ["The relaxed crystal is itself among the listed phases, one built by analogy with a form of LuFe₅Al₇."]}, "run_times": {"relaxation_and_ground_state": ["The learned potential PET-OMat, first guess at the structure, which DFT may not use (13 atoms): 7 s on 4 vCPUs (AMD EPYC).", "r²SCAN single point, 2 runs (13 atoms): 16 s (45 k-points, spin-polarised) and 18 s (256 k-points, light settings) on 4 vCPUs (AMD EPYC).", "r²SCAN single point, 20 runs (spin-polarised): from 10 s (13 atoms, 180 k-points, light settings) to 45 s (26 atoms, 250 k-points) on 16 vCPUs (AMD EPYC), summing to 6.5 min.", "r²SCAN relaxation, 4 runs (spin-polarised): from 22 s (13 atoms, 180 k-points, 6 steps) to 45 s (26 atoms, 120 k-points, 5 steps) on 16 vCPUs (AMD EPYC), summing to 2.5 min.", "r²SCAN single point with band energies (13 atoms, 500 k-points, bands at 228 k-points, spin-polarised): 37 s on 16 vCPUs (AMD EPYC).", "Together these used 2.6 vCPU-hours."]}}